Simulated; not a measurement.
{"formula": "NiFeSnO4", "space_group": "Imma", "property": "magnetocrystalline anisotropy and orbital moments", "method": {"name": "r²SCAN with spin–orbit coupling, by second variation with a local stand-in for r²SCAN's exchange–correlation kernel in the spins' response", "program": "dft", "known_error": "On insulators with first-row d³ or high-spin d⁵ ions in our tests, it missed the measured anisotropy by up to 0.35 meV per magnetic atom."}, "notes": ["The finest k-mesh has 864 points, with 179 empty bands and a smearing of 0.1 eV.", "An element's sites are numbered as they come in the structure.", "The remaining notes are on the crystal's structure and ground state.", "In our tests on oxides, the gap in r²SCAN with a U missed measured ones by 0.5 eV on average, and was about as often too wide as too narrow.", "r²SCAN+U can choose the wrong magnetic order, or give one to a crystal that really has none."], "caution": "Some of these results are doubtful; see the notes after them.", "values": {"anisotropy_constant_MJ_per_m3": null}, "structure": {"cell": {"a": 6.05, "b": 6.284, "c": 8.577}, "sites": [["Ni", "4c", 0.25, 0.25, 0.25], ["Fe", "4e", 0, 0.25, 0.6476], ["Sn", "4a", 0, 0, 0], ["O", "8h", 0, 0.0232, 0.2378], ["O", "8i", 0.229, 0.25, 0.0049]], "relaxed_in": "r²SCAN+U (U = 2.4 eV on Ni and 2.5 eV on Fe)", "starting_structure": "a calculated one from the Alexandria database"}, "ground_state": {"method": "r²SCAN+U", "program": "dft", "energy_above_hull_meV_per_atom": 34, "magnetic_order": "antiferromagnetic"}, "notes_on_the_results": {"notes": ["None of the figures below is given as a value, since r²SCAN loses the gap that the crystal has in its ground state.", "Spin–orbit coupling is added to the collinear state by second variation. In r²SCAN the spin moments within atomic spheres are Ni ±1.60, Fe ±3.28, O2 ±0.08 μB. This calculation leaves out the U, so its moments and gap differ from the ground state's. The magnetic atoms are taken to be those of Ni and Fe.", "The easiest direction comes out as b. Spins along a cost 0.277 meV per magnetic atom more, and along c, the hardest, 0.438. The barrier between the first two is K = 1.09 MJ/m³.", "Orbital moments within atomic spheres, in second variation, with the spins along b and then along a, and positive where parallel to the atom's spin: Ni 0.077 and 0.077; Fe 0.064 and 0.034 μB.", "In the calculated order, spins are parallel out to 3.50 Å, and opposed in all of the Fe–Ni pairs at 3.60 Å and in none at 3.73 Å. The real crystal's pattern can be another.", "The remaining notes are on the crystal's structure and ground state.", "The lowest calculated mixture of competing phases rests on the fitted energy of Ni, with which that metal's compounds are usually off by 0.1 eV for each of its atoms, and seldom by over 0.3. Alloys and other metal-rich compounds of Ni are left out in r²SCAN+U, and one of them might lower the mixture."]}, "run_times": {"this_property": ["r²SCAN single point with force-theorem magnetic anisotropy, 3 runs (28 atoms, spin-polarised): from 56 s (36 k-points) to 5.0 min (108 k-points, 864-point k-mesh for the non-self-consistent bands) on 16 vCPUs (AMD EPYC), summing to 7.7 min.", "pymatgen, Ewald sums of magnetic dipoles: 2 s on 4 vCPUs (AMD EPYC).", "Together these used 2.1 vCPU-hours."]}}